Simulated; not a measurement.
{"formula": "Th2OsAg", "space_group": "P2_1/m", "property": "Mössbauer parameters", "of": {"nucleus": "189Os"}, "method": {"name": "r²SCAN", "program": "dft", "known_error": "These runs use's own PAW data, which differ from the ground state's."}, "notes": ["The parameters are for atoms at rest. Velocities are for the γ ray of 36.2 keV. The coupling is eQVzz, for the ground level's tabulated quadrupole moment Q of +860 mb (Stone, IAEA, INDC(NDS)-0833, 2021).", "The isomer shift is against a source of ¹⁸⁹Ir, from the density at the nucleus by a straight line that is fitted to the measured shifts of 5 sites. So few sites, none of them in an alloy, make the known error itself unsure, and three of them are complex ions, which we calculated in salts of our own choice. We haven't compared this nucleus's calculated couplings with measured ones.", "Spin–orbit coupling is left out, which can move the gradients at and beside Th and Os. In our tests it moved some heavy elements' by next to nothing, and Bi's in Bi₂Se₃ by over half."], "values": {"sites": {"Os": {"isomer_shift_mm_per_s": -2.42, "quadrupole_coupling_mm_per_s": -17.87, "Vzz_1e21_V_per_m2": -25.1, "asymmetry": 0.28, "Vzz_axis": "towards a neighbouring Th"}}}, "structure": {"cell": {"a": 6.319, "b": 4.272, "c": 8.147, "beta": 112.48}, "sites": [["Th", "2e", 0.217, 0.25, 0.4541], ["Th", "2e", 0.2324, 0.25, 0.917], ["Os", "2e", 0.7054, 0.25, 0.2877], ["Ag", "2e", 0.6721, 0.25, 0.7888]], "relaxed_in": "r²SCAN", "starting_structure": "a guess, made by putting other elements into another crystal's structure, and relaxing or resizing it with learned potentials"}, "ground_state": {"method": "r²SCAN", "program": "dft", "energy_above_hull_meV_per_atom": 4, "magnetic_order": "none"}, "notes_on_the_results": {"notes": ["By Löwdin's projections in the DFT code, Os's d orbitals hold 7.13 electrons, and dxy + dx²−y² − (dxz + dyz)/2 − dz² is +0.01, with z along the axis of Vzz. These counts move charge from anions to cations, so they compare only between sites with like neighbours, and to about 0.03 electron. A positive imbalance makes Vzz more positive, but uneven p orbitals, which aren't counted, often outweigh it."]}, "run_times": {"this_property": ["r²SCAN single point with electric field gradients (8 atoms, 1,960 k-points): 56 s on 16 vCPUs (Intel Xeon).", "r²SCAN single point with electric field gradients on a coarser k-mesh as a check (8 atoms, 960 k-points): 3.1 min on 4 vCPUs (Intel Xeon).", "r²SCAN single point (8 atoms, 420 k-points): 15 s on 16 vCPUs (Intel Xeon).", "Together these used 31 vCPU-minutes."]}}